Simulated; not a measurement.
{"subject": "A step of wet etching: the Ga–O bond of Ga(OH)₂(H₂O)–OZn(OH)(H₂O)₂, attacked in water by H₃O⁺ (hydrolysis), with 3 further water molecules", "context": "The cluster is a free molecule that stands for one site of an oxide of In, Ga, Zn or Sn, such as IGZO or ITO, with no lattice to hold it. A metal starts with at most four neighbours here, fewer than it has in many solids, and so may react far more easily than its film. Its levels include its uptake of water, which is taken to be fast, so they aren't like for like with a nonmetal's. It can take up only the case's own few waters, which it shares with any second metal, so it may still have too few. The etchant is met in acid baths. Clusters and etchants are crossed systematically, so this needn't be a workable etch, and one step's rate isn't a film's etch rate.", "cluster_smiles": "[OH][Zn](<-[OH2])(<-[OH2])[O:2][Ga:1]([OH])([OH])<-[OH2]", "etchant_smiles": "[OH3+:3]", "numbered_atoms": "1 is the centre, 2 leaves it, and 3 or an atom like it attacks. Protons on N, O, S and halogens are free to move, so the names are of the starting forms.", "total_charge": 1, "method": {"search": "A learned potential (OrbMol-v2), with a correction for the solvent that we fitted to DFT, searched at random for the complexes, intermediates and saddles, with protons passing directly or by way of the other molecules. It kept only paths on which the named etchant breaks the named bond, though a water may bind the centre too, and which leave the cluster's other bonds whole. So an attack by another of the molecules, on another bond or on a capping group may be faster. It also left out structures with a further bridge to a metal, which can be much lower. Most of that search ran on a quicker network that we taught to copy the potential, which then refined the lowest. A second search tried more of the waters on each metal, and other ways of sharing them and their protons, at the minima and saddles of the likelier paths, and a third did so again at those that then seemed to decide the barrier. DFT converged those that seemed clearly lower, and ωB97M-V chose among them. B3LYP-D4 binds each of a metal's ligands about 10 kJ/mol more weakly than ωB97M-V. That, and its liking for H₃O⁺, were then allowed for in choosing those forms, the paths and the side wells. All structures are closed shells, so no path by way of radicals, or of the solid's own electrons and holes, was searched.", "structures_and_vibrations": "B3LYP-D4 in PySCF, in a C-PCM continuum of water with SMD's radii (but at least 2 Å for metals), then converged the lowest candidates, followed each saddle downhill to both its ends by relaxations in short steps, and gave the vibrations, by differences of its forces. Its basis is def2-SVP on H to F, and def2-TZVP on heavier atoms without the main groups' f functions, with diffuse functions on N, chalcogens and halogens. Every structure, vibration and energy here is from DFT or beyond. ", "energies": "Final energies are single points by PySCF, in the def2-TZVPD basis with density fitting, in SMD's continuum of water at 25 °C, with SMD18's radii for Br and I and at least 2 Å for each metal. Elements past Kr have def2's scalar-relativistic core potentials, and there is no other relativity, no spin–orbit coupling and no counterpoise correction. The second continuum is C-PCM, with 1.2 times the van der Waals radii (1.32 Å for H, and at least 2.4 Å for metals) and no surface tensions. The values in a vacuum are on the same structures. There most ions with two or more negative charges don't bind their last electrons, which only the basis holds in. CCSD(T) is a composite estimate of its basis limit in a vacuum, with ωB97M-V's solvation energy added: Hartree–Fock in quadruple zeta, MP2's correlation extrapolated from triple and quadruple zeta (both by PySCF), and Psi4's DLPNO-CCSD(T) less its local MP2 in triple zeta, with its normal cut-offs, but for a tight one on pairs and looser ones on triples. The bases are jun-cc-pV(n+d)Z for H, B to F and Al to Cl, cc-pwCVnZ for the d block, and aug-cc-pwCVnZ less its highest diffuse shell for the heavier p block, with core potentials from Cu on. The d block's outer cores and the heavier p block's d shells are correlated, and other cores are frozen. On 14 small reactions of ours, the local approximation was 0.014 eV (0.6% of their mean size) from canonical CCSD(T) on average, and at most 0.04 eV (3%), and bound every complex a little too weakly.", "charges_and_bond_orders": "Charges, Wiberg's bond orders (both in intrinsic atomic orbitals) and frontier levels are ωB97M-V's in SMD. Atoms are numbered by their lines in that point's own structure, and angles are in degrees.", "free_energies": "A free energy adds to each method's energy the zero-point and thermal terms of a rigid rotor and harmonic oscillator, with Grimme's free-rotor entropy for soft modes, at 1 mol/L. Each state is the lowest arrangement that was found for it, with no symmetry number or entropy of conformers, so values are for one bond. Changes of conformer and of hydrogen bonds, the moves of protons away from an intermediate's centre or within the reactants' and products' complexes, and a metal's uptake of water are all taken to be fast.", "barriers_and_rates": "The barrier is the largest rise in free energy along the path, from the separate reactants, their complex, or any intermediate that is reached before that rise's top. B3LYP-D4, with estimated thermal terms, judges which minima off the path are so reached. But where such a minimum seemed deep enough to raise the barrier, and its way in lay within about 30 kJ/mol of that top, ωB97M-V at 25 °C settles it for all methods. Every method's barrier is along the path that is lowest by ωB97M-V, which needn't be its own lowest. Rates are Eyring's, with no tunnelling or recrossing. The continuum is that of pure water at 25 °C at every temperature, which is a rough stand-in for a hot or concentrated bath, and its own entropy is counted in the energy. Bringing molecules together costs a gas's entropy here, so a barrier from the separate reactants probably grows too fast with temperature, by roughly 15 kJ/mol in 100 K, and these rates give no reliable activation energy."}, "known_errors": "These calculations missed their check against measurements, in every method. On 31 measured rates of molecules in water, ωB97M-V's barriers are 13 kJ/mol (17%) off on average, which is over a hundredfold in rate. It orders 49 of 53 clearly different pairs of molecules' rates rightly, but its differences are about as far off as the measured ones are large. Against 19 etch rates of Si, Ge and their compounds, each taken as one site's barrier, it's 27 kJ/mol (30%) off, and orders only 16 of 21 clear pairs rightly, so it doesn't predict selectivities. Its 22 activation energies are 30 kJ/mol (51%) too low on average. No molecule tested an oxidation, fluoride's attack on Si, or any bond of Si or Ge but Si–O, and nothing tested HfO₂, ZrO₂, a low-k film or any III–V compound but AlN. For metals, ωB97M-V's barriers are 15 kJ/mol (29%) too low on average for eight exchanges on dissolved Al and Ga. Against nine etch rates of metals' oxides they are 44 (54%) too low, and order only 8 of 14 clear pairs rightly. Water's own path also runs in such a bath, so a barrier above water's doesn't mean that this etchant slows the step. In our own tests, three new searches in place of the one, with an earlier and less thorough way of following them up, moved 102 barriers by 4 kJ/mol (6%) on average, 13 of them by over 10, and by at most 26. Converging and vibrating the structures again in a triple-zeta basis on every atom moved 21 smaller cases' barriers by 1.2 kJ/mol (1.4%) on average, and by at most 4. The forces leave out the grid's response. Adding it, on a finer grid, moved 34 structures' free energies by 0.3 kJ/mol on average (0.4% of a typical barrier), and by at most 3.", "separate_reactants": {"about": "The zero of every level is the cluster alone at 1 mol/L, and the etchant together with its waters at 1 mol/L, each in the continuum. The cluster's form has OH(Ga) and OH(Ga)(Zn) in place of the named form's O(Ga)(Zn) and OH₂(Ga), since none was found that is clearly lower by ωB97M-V. Its metal has taken up no more water there, so the other levels include any that it then binds.", "cluster": {"centre": "Ga6", "centre's_charge": 1.37, "centre's_neighbours": [{"atoms": "Ga6–O5", "group": "OH(Zn), which leaves", "length_ang": 1.907, "bond_order": 0.54, "charge": -0.97, "hydrogen_bonds_accepted": 0}, {"atoms": "Ga6–O7", "group": "OH", "length_ang": 1.865, "bond_order": 0.61, "charge": -0.89, "hydrogen_bonds_accepted": 1, "angle_from_the_leaving_atom": 97}, {"atoms": "Ga6–O8", "group": "OH", "length_ang": 1.834, "bond_order": 0.72, "charge": -0.93, "hydrogen_bonds_accepted": 0, "angle_from_the_leaving_atom": 114}, {"atoms": "Ga6–O9", "group": "OH", "length_ang": 1.868, "bond_order": 0.61, "charge": -0.89, "hydrogen_bonds_accepted": 1, "angle_from_the_leaving_atom": 106}], "highest_filled_eV": -10.347, "lowest_empty_eV": 0.293}, "etchant_with_its_waters": {"molecules": "H₃O⁺ + 3 H₂O", "highest_filled_eV": -12.24, "imaginary_modes_counted_as_real_per_cm": ["30i"]}}, "mechanism": "hydrolysis, in which the metal's uptake of water isn't counted as a step of its own", "lowest_path_found": [{"point": "the reactants' complex", "molecules": "GaZnH₁₄O₉⁺ + 2 H₂O", "free_energy_at_25_C_kJ_per_mol": {"ωB97M-V": -59.4, "PBE0-D3(BJ)": -49.2, "r²SCAN-D4": -59.2, "LC-ωPBE-D3(BJ)": -47.9, "ωB97M-V in C-PCM": -69.9}, "energy_without_thermal_terms_by_ωB97M-V_kJ_per_mol": -134.5, "centre": "Ga6", "centre's_charge": 1.36, "centre's_neighbours": [{"atoms": "Ga6–O5", "group": "OH(Zn), which leaves", "length_ang": 1.899, "bond_order": 0.53, "charge": -0.91, "hydrogen_bonds_accepted": 1}, {"atoms": "Ga6–O7", "group": "OH", "length_ang": 1.836, "bond_order": 0.72, "charge": -0.93, "hydrogen_bonds_accepted": 0, "angle_from_the_leaving_atom": 115}, {"atoms": "Ga6–O8", "group": "OH", "length_ang": 1.87, "bond_order": 0.59, "charge": -0.86, "hydrogen_bonds_accepted": 2, "angle_from_the_leaving_atom": 99}, {"atoms": "Ga6–O11", "group": "OH", "length_ang": 1.862, "bond_order": 0.62, "charge": -0.89, "hydrogen_bonds_accepted": 1, "angle_from_the_leaving_atom": 102}], "imaginary_modes_counted_as_real_per_cm": ["38i"]}, {"point": "saddle 1", "what": "Between the two ends of its descents, Ga6–O10 forms, Ga6–O5 breaks and H23 moves from O10 to O5.", "unstable_mode_per_cm": "161i", "that_mode_mostly_changes": ["O5–H23", "O5–Ga6"], "free_energy_at_25_C_kJ_per_mol": {"ωB97M-V": 7.1, "PBE0-D3(BJ)": 21.2, "r²SCAN-D4": 4.3, "LC-ωPBE-D3(BJ)": 23.9, "ωB97M-V in C-PCM": -11.5}, "energy_without_thermal_terms_by_ωB97M-V_kJ_per_mol": -66.2, "centre": "Ga6", "centre's_charge": 1.35, "centre's_neighbours": [{"atoms": "Ga6–O5", "group": "OH(Zn), which leaves", "length_ang": 2.476, "bond_order": 0.19, "charge": -0.98, "hydrogen_bonds_accepted": 1}, {"atoms": "Ga6–O7", "group": "OH", "length_ang": 1.864, "bond_order": 0.67, "charge": -0.95, "hydrogen_bonds_accepted": 0, "angle_from_the_leaving_atom": 163}, {"atoms": "Ga6–O8", "group": "OH", "length_ang": 1.868, "bond_order": 0.59, "charge": -0.86, "hydrogen_bonds_accepted": 2, "angle_from_the_leaving_atom": 84}, {"atoms": "Ga6–O10", "group": "OH₂", "length_ang": 2.0, "bond_order": 0.4, "charge": -0.73, "hydrogen_bonds_accepted": 0, "angle_from_the_leaving_atom": 64}, {"atoms": "Ga6–O11", "group": "OH", "length_ang": 1.856, "bond_order": 0.65, "charge": -0.88, "hydrogen_bonds_accepted": 1, "angle_from_the_leaving_atom": 80}], "other_changing_bonds": [{"atoms": "O5–H23", "length_ang": 1.483, "bond_order": 0.21}, {"atoms": "O10–H23", "length_ang": 1.045, "bond_order": 0.61}], "other_imaginary_modes_counted_as_real_per_cm": ["59i"]}, {"point": "the products' complex", "molecules": "ZnH₁₂O₆²⁺ + GaH₄O₄⁻ + H₂O", "free_energy_at_25_C_kJ_per_mol": {"ωB97M-V": -47.1, "PBE0-D3(BJ)": -36.3, "r²SCAN-D4": -47.5, "LC-ωPBE-D3(BJ)": -34.2, "ωB97M-V in C-PCM": -59.9}, "energy_without_thermal_terms_by_ωB97M-V_kJ_per_mol": -122.4, "centre": "Ga6", "centre's_charge": 1.36, "centre's_neighbours": [{"atoms": "Ga6–O5", "group": "OH₂(Zn), which leaves", "length_ang": 3.56, "bond_order": 0, "charge": -0.85, "hydrogen_bonds_accepted": 0}, {"atoms": "Ga6–O7", "group": "OH", "length_ang": 1.865, "bond_order": 0.61, "charge": -0.89, "hydrogen_bonds_accepted": 1}, {"atoms": "Ga6–O8", "group": "OH", "length_ang": 1.885, "bond_order": 0.57, "charge": -0.85, "hydrogen_bonds_accepted": 2}, {"atoms": "Ga6–O9", "group": "OH", "length_ang": 1.87, "bond_order": 0.6, "charge": -0.89, "hydrogen_bonds_accepted": 1}, {"atoms": "Ga6–O13", "group": "OH", "length_ang": 1.848, "bond_order": 0.7, "charge": -0.94, "hydrogen_bonds_accepted": 0}]}], "barrier": {"at_25_C_kJ_per_mol": {"ωB97M-V": 66.5, "PBE0-D3(BJ)": 70.4, "r²SCAN-D4": 63.5, "LC-ωPBE-D3(BJ)": 71.8, "ωB97M-V in C-PCM": 58.3}, "range_over_the_methods_kJ_per_mol": 13.5, "that_range_as_percent_of_ωB97M-V's_barrier": 20, "by_ωB97M-V_it_runs": "from the reactants' complex to saddle 1", "its_parts_by_ωB97M-V_kJ_per_mol": {"energy_in_a_vacuum": 40.8, "the_continuum": 27.4, "zero_point_energy": -3.9, "thermal_enthalpy": -2.0, "minus_T_times_entropy": 4.2}, "the_same_rise_by_the_structures'_B3LYP-D4_kJ_per_mol": 73.5}, "rates": [{"celsius": 25, "barrier_by_ωB97M-V_kJ_per_mol": 66.5, "log10_of_the_rate_per_second_with_1_mol_per_L_of_etchant": {"ωB97M-V": 1.1, "PBE0-D3(BJ)": 0.5, "r²SCAN-D4": 1.7, "LC-ωPBE-D3(BJ)": 0.2, "ωB97M-V in C-PCM": 2.6}}, {"celsius": 80, "barrier_by_ωB97M-V_kJ_per_mol": 67.2, "log10_of_the_rate_per_second_with_1_mol_per_L_of_etchant": {"ωB97M-V": 2.9, "PBE0-D3(BJ)": 2.4, "r²SCAN-D4": 3.4, "LC-ωPBE-D3(BJ)": 2.2, "ωB97M-V in C-PCM": 4.1}}, {"celsius": 160, "barrier_by_ωB97M-V_kJ_per_mol": 68.2, "log10_of_the_rate_per_second_with_1_mol_per_L_of_etchant": {"ωB97M-V": 4.7, "PBE0-D3(BJ)": 4.3, "r²SCAN-D4": 5.1, "LC-ωPBE-D3(BJ)": 4.1, "ωB97M-V in C-PCM": 5.7}}], "net_reaction": {"about": "That bond's reaction with the neutral reagent, between separate molecules in the continuum with no explicit water, each at 1 mol/L but for water, which is pure. The form of [OH][Zn](<-[OH2])(<-[OH2])[O][Ga]([OH])([OH])<-[OH2] that is used has OH(Ga) and OH(Ga)(Zn) in place of the named form's O(Ga)(Zn) and OH₂(Ga), since none was found that is clearly lower by ωB97M-V. Against eight measured equilibria, ωB97M-V's net reactions are 28 kJ/mol (109%) too favourable for the four in which HF replaces a borate's OH, and 6 (47%) off on average for the rest.", "smiles": "O + [OH][Zn](<-[OH2])(<-[OH2])[O][Ga]([OH])([OH])<-[OH2] >> [OH][Ga]([OH])([OH])<-[OH2] + [OH][Zn]([OH])(<-[OH2])<-[OH2]", "free_energy_at_25_C_kJ_per_mol": {"ωB97M-V": 63.7, "PBE0-D3(BJ)": 70.6, "r²SCAN-D4": 71.0, "LC-ωPBE-D3(BJ)": 67.1, "CCSD(T)": 59.6, "ωB97M-V in C-PCM": 85.1}, "energy_without_thermal_terms_by_ωB97M-V_kJ_per_mol": 104.7}, "starts_in_the_search": 11243, "series": ["Ga(OH)₂(H₂O) bound to a metal through O, in which what changes is the group that leaves", "Ga(OH)₂(H₂O)–OZn(OH)(H₂O)₂ with each etchant"], "structures_ang": {"the separate cluster": ["O -1.766 -0.683 -3.042", "Zn -0.853 -0.131 -1.487", "O -1.655 1.372 -0.321", "O 0.998 0.694 -1.856", "O -0.300 -1.306 0.049", "Ga 0.773 -0.483 1.394", "O -0.470 0.799 1.933", "O 1.454 -1.656 2.628", "O 2.139 0.405 0.481", "H -2.630 -1.054 -2.815", "H -1.282 1.260 0.613", "H -2.621 1.342 -0.241", "H 1.544 0.648 -1.005", "H 0.982 1.625 -2.127", "H -0.065 1.530 2.424", "H 0.753 -2.093 3.135", "H 0.032 -2.173 -0.229", "H 2.968 -0.097 0.465"], "the reactants' complex": ["O 1.780 -0.296 1.785", "Zn 1.070 0.625 0.015", "O 2.500 2.221 0.268", "O 0.182 1.499 -1.715", "O -0.253 -1.025 -0.198", "Ga -2.123 -0.694 -0.166", "O -3.170 -2.197 -0.301", "O -2.263 0.092 1.525", "O -0.267 1.829 1.194", "O 2.558 -0.259 -1.239", "O -2.302 0.609 -1.483", "O 0.858 -1.942 -2.512", "O -0.399 -0.943 3.207", "H 2.320 0.299 2.328", "H 3.008 2.427 -0.534", "H 2.112 3.065 0.550", "H -0.778 1.204 -1.751", "H 0.587 1.175 -2.535", "H -3.219 -2.519 -1.214", "H -0.007 -1.711 0.442", "H -0.568 2.613 0.710", "H -1.093 1.312 1.408", "H 2.097 -0.919 -1.820", "H 1.004 -0.561 2.359", "H 3.231 -0.759 -0.751", "H -3.161 0.322 1.806", "H -2.743 0.280 -2.280", "H 0.440 -1.553 -3.295", "H 0.286 -1.675 -1.750", "H -1.153 -0.622 2.646", "H -0.536 -1.897 3.300"], "saddle 1": ["O -1.743 -0.319 -1.665", "Zn -0.834 1.182 -0.397", "O 1.032 0.816 -1.462", "O -1.275 2.665 -1.899", "O -0.590 -0.261 0.967", "Ga 0.726 -2.299 0.470", "O 1.399 -4.037 0.502", "O 0.449 -1.802 -1.310", "O 0.264 2.648 0.772", "O -1.113 -2.603 1.198", "O 1.960 -1.377 1.505", "O -2.709 1.876 0.448", "O 2.518 1.138 0.843", "H -1.034 -1.018 -1.659", "H -3.057 1.247 1.101", "H 0.996 -0.172 -1.544", "H -0.521 2.805 -2.494", "H -1.480 3.543 -1.538", "H 0.814 -4.655 0.041", "H 2.717 -1.944 1.716", "H -0.150 2.825 1.631", "H 1.133 2.218 0.975", "H -1.221 -1.567 1.279", "H -1.838 -0.047 -2.590", "H -1.148 -3.001 2.083", "H 0.753 -2.490 -1.920", "H -0.183 0.101 1.766", "H -3.425 1.998 -0.195", "H 2.373 0.192 1.139", "H 3.438 1.359 1.047", "H 1.750 0.980 -0.811"], "the products' complex": ["O -1.662 0.118 2.294", "Zn -0.292 1.147 0.956", "O 1.168 1.949 -0.304", "O 1.013 -0.479 1.336", "O -1.481 0.431 -0.623", "Ga 1.221 -1.343 -2.116", "O -0.207 -0.353 -2.794", "O 0.637 -2.258 -0.575", "O 2.369 0.053 -1.636", "O -1.548 2.897 0.927", "O -1.829 -2.046 0.552", "O 0.574 2.139 2.678", "O 1.943 -2.621 -3.237", "H -2.525 0.554 2.373", "H 0.818 2.570 -0.961", "H 1.649 1.228 -0.830", "H 0.914 -1.216 0.662", "H 0.834 -0.883 2.198", "H -0.820 -0.898 -3.311", "H 1.106 -3.097 -0.449", "H 3.151 -0.254 -1.155", "H -1.001 0.205 -1.477", "H -0.963 -2.269 0.120", "H -1.099 3.728 1.151", "H -1.972 3.053 0.068", "H -2.431 -2.783 0.371", "H -1.844 -0.750 1.866", "H 1.537 2.027 2.738", "H 0.230 1.800 3.520", "H -1.855 -0.429 -0.332", "H 2.366 -2.220 -4.011"]}, "run_times": ["search by a learned potential (OrbMol-v2) plus a model of solvation (31 atoms): 754 s on 32 vCPUs (AMD EPYC).", "convergence of saddles, with the descents to their ends, by B3LYP-D4 in C-PCM water, in PySCF, 2 runs (31 atoms): 924 to 1,057 s each on 16 vCPUs (AMD EPYC, Intel Xeon).", "relaxation of the lowest candidates by B3LYP-D4 in C-PCM water, in PySCF, 4 runs (31 atoms): 470 to 984 s each on 16 vCPUs (AMD EPYC).", "search by a learned potential (OrbMol-v2) plus a model of solvation, 8 runs (11 to 31 atoms): 84 to 1,216 s each on 16 vCPUs (AMD EPYC, Intel Xeon).", "vibrations by B3LYP-D4 in C-PCM water, in PySCF, 5 runs (31 atoms): 879 to 1,771 s each on 32 vCPUs (AMD EPYC, Intel Xeon).", "def2-TZVPD single points in PySCF, in four functionals in SMD water, and in ωB97M-V also in C-PCM and a vacuum, 6 runs (31 atoms): 781 to 1,290 s each on 8 vCPUs (AMD EPYC, Intel Xeon).", "relaxation of the lowest candidates by B3LYP-D4 in C-PCM water, in PySCF (18 atoms): 276 s on 8 vCPUs (AMD EPYC).", "vibrations by B3LYP-D4 in C-PCM water, in PySCF (18 atoms): 367 s on 16 vCPUs (AMD EPYC).", "relaxation of the lowest candidates by B3LYP-D4 in C-PCM water, in PySCF, 4 runs (3 to 13 atoms): 17 to 191 s each on 4 vCPUs (AMD EPYC).", "vibrations by B3LYP-D4 in C-PCM water, in PySCF, 4 runs (3 to 13 atoms): 7 to 200 s each on 4 vCPUs (AMD EPYC, Intel Xeon).", "search by a learned potential (OrbMol-v2) plus a model of solvation, 2 runs (3 to 10 atoms): 10 to 220 s each on 4 vCPUs (AMD EPYC).", "def2-TZVPD single points in PySCF, in four functionals in SMD water, and in ωB97M-V also in C-PCM and a vacuum, 5 runs (3 to 18 atoms): 18 to 334 s each on 4 vCPUs (AMD EPYC)."]}